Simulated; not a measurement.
{"formula": "Cs3(B12H12)Br", "space_group": "R-3m", "property": "Seebeck coefficient against doping and temperature", "of": {"carriers": "electrons"}, "method": {"name": "Boltzmann equation at a constant relaxation time, on HSE06's bands with spin–orbit coupling, as our own script fitted them to its levels and r²SCAN's", "program": "The DFT code and BoltzTraP2 26.3.1", "known_error": "In our only tests with gaps over 1 eV in r²SCAN, on three oxides and TiCoSb, whose gaps reach 2.2 eV, it fell short of all 14 measured coefficients, typically by a third."}, "notes": ["BoltzTraP2 interpolated the bands from 94 k-points that symmetry leaves distinct, and misses further points near the edges by about 1 meV.", "Each mass is that of one parabolic band with as many electrons and the same conductivity or Seebeck coefficient.", "The values without an axis are for grains of all orientations side by side.", "While one sign of carrier conducts, the coefficient depends on how the relaxation time changes with energy, and not on its length. The second set of values has scattering in proportion to the density of states, which in doped crystals missed measurements by more, nearly always falling short, and sometimes had the wrong sign.", "Doping only moves the Fermi level in the static crystal's bands, which is crude at 10²¹ per cm³. Phonon drag and polarons are left out, and whether the crystal can be so doped or so heated isn't calculated.", "The remaining notes are on the crystal's structure and ground state.", "The gap in r²SCAN is typically 20 to 30% too narrow, by our tests."], "caution": "Some of these results are doubtful; see the notes after them.", "structure": {"cell": {"a": 10.498, "c": 11.839}, "sites": [["Cs", "9d", 0.5, 0, 0.5], ["B", "18h", 0.0564, 0.9436, 0.3866], ["B", "18h", 0.0912, 0.9088, 0.5269], ["H", "18h", 0.0966, 0.9034, 0.3067], ["H", "18h", 0.1559, 0.8441, 0.5469], ["Br", "3a", 0, 0, 0]], "relaxed_in": "r²SCAN", "starting_structure": "a calculated one from the Materials Project"}, "values": {"net_doping_per_cm3": [1e+18, 1e+19, 1e+20, 1e+21], "seebeck_coefficient_microvolt_per_K": {"300 K": [-379, -191, -57, null], "600 K": [-470, -276, -112, null], "900 K": [-532, -337, -164, null]}, "seebeck_coefficient_with_scattering_by_density_of_states_microvolt_per_K": {"300 K": [-329, -149, -35, null], "600 K": [-418, -226, -65, null], "900 K": [-468, -272, -94, null]}, "seebeck_coefficient_by_axis_microvolt_per_K": {"a": {"300 K": [-379, -191, -57, null], "600 K": [-470, -276, -112, null], "900 K": [-532, -336, -162, null]}, "c": {"300 K": [-378, -190, -58, null], "600 K": [-471, -276, -113, null], "900 K": [-535, -339, -168, null]}}, "conductivity_over_relaxation_time_1e18_per_ohm_m_s": {"300 K": [0.068, 0.67, 6.3, null], "600 K": [0.065, 0.65, 6.2, null], "900 K": [0.063, 0.62, 5.9, null]}, "conductivity_over_relaxation_time_by_axis_1e18_per_ohm_m_s": {"a": {"300 K": [0.071, 0.71, 6.7, null], "600 K": [0.069, 0.69, 6.5, null], "900 K": [0.066, 0.66, 6.3, null]}, "c": {"300 K": [0.06, 0.59, 5.6, null], "600 K": [0.058, 0.58, 5.5, null], "900 K": [0.056, 0.56, 5.3, null]}}, "fermi_level_above_the_conduction_band_bottom_eV": {"300 K": [-0.05, 0.02, 0.18, null], "600 K": [-0.15, -0.02, 0.17, null], "900 K": [-0.28, -0.1, 0.14, null]}, "conductivity_mass_in_electron_masses": {"300 K": [0.42, 0.42, 0.45, null], "600 K": [0.43, 0.43, 0.46, null], "900 K": [0.45, 0.45, 0.47, null]}, "seebeck_mass_in_electron_masses": {"300 K": [0.41, 0.41, 0.42, null], "600 K": [0.42, 0.42, 0.44, null], "900 K": [0.45, 0.46, 0.5, null]}, "highest_power_factor_over_relaxation_time_1e10_W_per_m_K2_s": {"300 K": 4.2, "600 K": 15, "900 K": 28}, "doping_at_that_power_factor_per_cm3": {"300 K": 7e+20, "600 K": 7e+20, "900 K": 8e+20}, "seebeck_coefficient_at_that_power_factor_microvolt_per_K": {"300 K": -35, "600 K": -65, "900 K": -86}, "with_a_coefficient_of_at_least_100_microvolt_per_K": {"highest_power_factor_over_relaxation_time_1e10_W_per_m_K2_s": {"300 K": 2.6, "600 K": 7.8, "900 K": 26}, "doping_at_that_power_factor_per_cm3": {"300 K": 2e+19, "600 K": 1e+20, "900 K": 5e+20}, "seebeck_coefficient_at_that_power_factor_microvolt_per_K": {"300 K": -131, "600 K": -101, "900 K": -101}}, "gap_of_these_bands_eV": 5.92}, "ground_state": {"method": "r²SCAN", "program": "dft", "energy_above_hull_meV_per_atom": 0, "magnetic_order": "none"}, "notes_on_the_results": {"notes": ["The bands are r²SCAN's, corrected by a fit to HSE06's own levels at 36 k-points. Near the edges the fit misses a point that is left out of it by about 1 meV, on average.", "The bands have a gap of 5.92 eV, against a gap of 5.27 eV in r²SCAN with spin–orbit coupling.", "Within 0.3 eV of their bottom, the conduction bands have minima at Γ (one valley).", "A null Seebeck coefficient at one doping is where the Fermi level would lie over 0.5 eV beyond the gap, which wasn't calculated.", "The highest power factor is sought among the dopings of 10¹⁷ to 10²¹ per cm³ that give the coefficient the carriers' own sign, and leave the Fermi level within 0.5 eV of the gap. At 300, 600 and 900 K it is still rising at one of those limits. At 300, 600 and 900 K its coefficient is under 100 μV/K in size, so the carriers' own conduction of heat would leave a poor thermoelectric."]}, "run_times": {"this_property": ["r²SCAN+SOC single point with band energies, 4 runs (28 atoms, 32 k-points): from 11 s (bands at 6 k-points) to 45 s (bands at 95 k-points) on 16 vCPUs (AMD EPYC), summing to 86 s.", "Gaussian-process model of a hybrid's correction to the bands, 3 runs: 1 to 2 s each on 4 vCPUs (AMD EPYC), summing to 4 s.", "HSE06+SOC single point with band energies, 2 runs (28 atoms, 3×3×3 k-mesh, light settings): 3.3 min (bands at 18 k-points) and 4.2 min (bands at 12 k-points) on 16 vCPUs (AMD EPYC).", "BoltzTraP2, band interpolation and Boltzmann transport (28 atoms, 15 bands, 94 irreducible k-points): 4 s on 4 vCPUs (AMD EPYC).", "BoltzTraP2, band interpolation and search for valleys (28 atoms, 15 bands, 94 irreducible k-points): 2 s on 4 vCPUs (AMD EPYC).", "Together these used 2.4 vCPU-hours."]}}